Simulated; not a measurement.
{"formula": "Li2MgPd3O8", "space_group": "R-3m", "property": "relaxed structure and formation energy", "method": {"name": "r²SCAN", "program": "dft", "known_error": "On oxides and halides in our tests, it missed measured formation enthalpies by 0.07 eV per atom and volumes by 1% on average. Its competing phases and elements may have used any of our builds. Put on one zero, their energies agreed within 0.13 meV per atom in nine of ten, but about one magnetic run in fifty ended in another state."}, "notes": ["A learned potential took the relaxation's first steps, and DFT finished it. No distortion of lower symmetry was looked for, except any that an order of spins or orbitals brings, so the crystal may be unstable against one.", "The hull is built from a list of measured and predicted phases of these elements, in the same method. Most of those were relaxed by a learned potential and then loosely by DFT, which in a few left the potential's cell as it was.", "In our tests the cohesive energies of 22 transition metals missed by 0.4 eV per atom on average, and a compound carries its elements' errors in proportion.", "A label such as O1 counts that element's sites, in the structure's order.", "The formation energy is relative to bcc Li, hcp Mg, fcc Pd (ferromagnetic in r²SCAN, unlike the real metal; the moments lower that metal by about 10 meV per Pd atom) and O₂ molecules.", "Our list of phases has no other structure of this formula, so none was compared.", "In our tests on compounds of Rh, Ir, Pd, Pt or Au with oxygen or a halogen, the gap in r²SCAN was typically 30 to 50% narrower than HSE06's, which may itself be too wide."], "structure": {"cell": {"a": 6.006, "c": 14.638}, "sites": [["Li", "6c", 0, 0, 0.3898], ["Mg", "3a", 0, 0, 0], ["Pd", "9d", 0.5, 0, 0.5], ["O", "6c", 0, 0, 0.2369], ["O", "18h", 0.1523, 0.8477, 0.09]], "relaxed_in": "r²SCAN", "before_relaxation": {"source": "a guess, made by putting other elements into another crystal's structure, and relaxing or resizing it with learned potentials", "space_group": "R-3m", "cell": {"a": 6.008, "c": 14.625}, "sites": [["Li", "6c", 0, 0, 0.39], ["Mg", "3a", 0, 0, 0], ["Pd", "9d", 0.5, 0, 0.5], ["O", "6c", 0, 0, 0.239], ["O", "18h", 0.1528, 0.8472, 0.0895]]}}, "values": {"formation_energy_eV_per_atom": -1.296, "energy_above_hull_meV_per_atom": 0, "cohesive_energy_eV_per_atom": 4.15, "band_gap_eV": 1.43, "gap_is_direct": true, "least_direct_gap_eV": 1.43, "density_g_per_cm3": 5.29, "volume_Å3_per_atom": 10.89, "magnetic_order": "none", "dimensions_of_bonding": 3, "is_polar": false, "nearest_neighbours_Å": {"Li–O": 1.95, "Pd–O": 2.01, "Mg–O": 2.06}, "neighbours": {"Li": "4 O (3 at 1.95 and 1 at 2.24 Å) [LiO₄ tetrahedron, uneven bonds, angles 105 to 114°]", "Mg": "6 O at 2.06 Å [MgO₆ octahedron, angles 84 to 96°]", "Pd": "6 O (4 at 2.01 and 2 at 2.02 Å) [PdO₆ octahedron, angles 83 to 97°]", "O1": "3 Pd at 2.02 Å and 1 Li at 2.24 Å", "O2": "1 Li at 1.95 Å, 2 Pd at 2.01 Å and 1 Mg at 2.06 Å"}, "shortest_distances_of_other_pairs_Å": {"Mg–Pd": 2.99, "Pd–Pd": 3.0, "Li–Li": 3.23, "Li–Pd": 3.41, "Li–Mg": 3.57}, "lowest_mixture_of_other_formulas": [{"formula": "Li4Pd5O12", "space_group": "C2/c", "share_of_atoms": 0.75, "formation_energy_eV_per_atom": -1.047, "structure_is_from": "our own calculations"}, {"formula": "Mg2PdO4", "space_group": "Cmmm", "share_of_atoms": 0.25, "formation_energy_eV_per_atom": -1.952, "structure_is_by_analogy": true}], "energy_above_that_mixture_meV_per_atom": -23}, "notes_on_the_results": {"notes": ["Through its 4 O, Li shares corners with 3 Mg and 9 Pd. Through its 6 O, Mg shares edges with 6 Pd, and corners with 6 Li. Through its 6 O, Pd shares edges with 2 Mg and 4 Pd, and corners with 6 Li.", "The relaxed crystal is itself among the listed phases, one built by analogy with a form of Li₂MgMn₃O₈.", "No moments survive from a start with parallel spins.", "The band gap is direct, at a point near k = (0, 0.45, 1.05). Here k is in the reciprocal axes of the conventional cell."]}, "run_times": {"relaxation_and_ground_state": ["The learned potential PET-MAD, first guess at the structure, which DFT may not use (14 atoms): 19 s on 4 vCPUs (Intel Xeon).", "r²SCAN single point, 2 runs (14 atoms): 11 s (4×4×4 k-mesh, spin-polarised) and 15 s (7×7×7 k-mesh) on 4 vCPUs (Intel Xeon).", "r²SCAN relaxation (14 atoms, 4×4×4 k-mesh, 6 steps): 9 s on 4 vCPUs (Intel Xeon).", "r²SCAN single point with band energies, 4 runs (14 atoms, 4×4×4 k-mesh): from 8 s (bands at 28 k-points) to 16 s (bands at 62 k-points) on 4 vCPUs (Intel Xeon), summing to 41 s.", "Together these used 6.3 vCPU-minutes."]}}